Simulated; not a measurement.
{"formula": "Cs2PrSmSe4", "space_group": "P2/m", "property": "orbital make-up of the electronic states", "method": {"name": "r²SCAN+rVV10, with Löwdin's projections of the states", "program": "our DFT code", "known_error": "In our tests on 61 crystals, our DFT code and VASP agreed within 0.05 eV on a centre and 1 point on a share nine times in ten, but another choice of orbitals often changes a share by 10 to 60% of itself, and typically moves a centre by 0.1 eV, or by 0.3 for an early metal's d and 0.7 for a metal's p."}, "notes": ["Our DFT code projects the states on free atoms' orbitals, made orthogonal by Löwdin's method, and our own script averages over energy, so counts and shares are approximate.", "A shell's centre is the mean energy of the middle 80% of its filled states, over all its element's atoms, and its marks are the means around their 10% and 90% points. Its count includes its share of the bonds, so a formally empty shell has one too.", "Energies are from the valence-band top, and states are counted down to −17 eV. A shell may have gaps between its marks, so its centre is a mean and needn't be a level. Weight in a distant band can pull a mark far out, and the centre too.", "The shares of the highest filled and the lowest empty state are means over any states that are degenerate with them. Those within 0.3 eV can differ, since a flatter band nearby can outweigh that state.", "The rest of the states lies in shells that aren't named, such as most elements' outer s, or in no orbital, as between the atoms. Most metals' empty p shells aren't projected on, so their neighbours' counts and shares take in part of that weight.", "The empty d shell of Cs isn't projected on, so the other atoms' shares take in part of that weight.", "The d shells of Pr and Sm are wide enough to take in part of the neighbours' states, so their weight in the filled states can be too high.", "These states are calculated without spin–orbit coupling, which would split Cs 5p and Se 4p.", "The remaining notes are on the crystal's structure and ground state.", "Pr and Sm are calculated as trivalent, with their 4f electrons held in the core, so those moments and levels are left out. Their PAW files are pslibrary's, regenerated with an added f projector that was set by agreement with VASP.", "Sm's empty 4f level may really lie below the conduction band, and narrow the gap.", "The gap in r²SCAN+rVV10 is usually too narrow, unless a real 4f level lies inside it."], "values": {"filled_shells": {"Cs 5p": {"electrons_per_atom": 6.0, "centre_eV": -8.1, "lower_mark_eV": -8.5, "upper_mark_eV": -7.9}, "Pr 5d": {"electrons_per_atom": 1.8, "centre_eV": null, "lower_mark_eV": null, "upper_mark_eV": -1.0}, "Sm 5d": {"electrons_per_atom": 1.8, "centre_eV": null, "lower_mark_eV": null, "upper_mark_eV": -1.0}, "Se 4p": {"electrons_per_atom": 4.9, "centre_eV": -1.31, "lower_mark_eV": -2.3, "upper_mark_eV": -0.4}}, "shares_within_0.3_eV_of_the_valence_band_top_percent": {"Se 4p": 94, "Pr 5d": 1, "Sm 5d": 1, "the rest": 3}, "shares_within_0.3_eV_of_the_conduction_band_bottom_percent": {"Pr 5d": 37, "Sm 5d": 32, "Se 4p": 7, "the rest": 24}, "shares_of_the_highest_filled_state_percent": {"Se 4p": 98, "the rest": 2}, "shares_of_the_lowest_empty_state_percent": {"Sm 5d": 38, "Pr 5d": 32, "Se 4p": 6, "the rest": 25}}, "structure": {"cell": {"a": 7.513, "b": 4.339, "c": 8.71, "beta": 106.69}, "sites": [["Cs", "1a", 0, 0, 0], ["Cs", "1e", 0.5, 0.5, 0], ["Pr", "1f", 0, 0.5, 0.5], ["Sm", "1g", 0.5, 0, 0.5], ["Se", "2m", 0.2356, 0, 0.6929], ["Se", "2n", 0.2745, 0.5, 0.3091]], "relaxed_in": "r²SCAN+rVV10", "starting_structure": "a calculated one from the Alexandria database"}, "ground_state": {"method": "r²SCAN+rVV10", "program": "our DFT code", "energy_above_hull_meV_per_atom": 3, "magnetic_order_without_4f_moments": "none"}, "notes_on_the_results": {"notes": ["Part of Pr 5d lies far down, among the s bands, which pull its lower mark down to −9.6 eV, and can pull its centre too, which comes out at −2.25 eV, so neither is given as a value.", "Part of Sm 5d lies far down, among the s bands, which pull its lower mark down to −9.8 eV, and can pull its centre too, which comes out at −2.28 eV, so neither is given as a value.", "The highest energy at which Cs 5p holds most of the states is −7.79 eV, and the next band begins 4.90 eV above that."]}, "run_times": {"this_property": ["Our DFT code, r²SCAN+rVV10 single point with density of states (8 atoms, 72 k-points, 728-point k-mesh for the density of states): 42 s on 16 vCPUs (Intel Xeon)."]}}